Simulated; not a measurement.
{"formula": "C7H8ClN3O4", "space_group": "Cc", "property": "relaxed structure and formation energy", "method": {"name": "r²SCAN+rVV10", "program": "dft", "known_error": "On molecular and organic crystals with hydrogen in our tests, none with a Hubbard U, it put 14 formation energies 0.1 eV per atom below their measured enthalpies, and made volumes 5% too small, on average. Its competing phases and elements may have used any of our builds. Put on one zero, their energies agreed within 0.13 meV per atom in nine of ten, but about one magnetic run in fifty ended in another state."}, "notes": ["The hull is built from a list of measured and predicted phases of these elements, in the same method. Most of those were relaxed by a learned potential and then loosely by DFT, which in a few left the potential's cell as it was.", "The formation energy leaves out zero-point energy, which matters with so much hydrogen, and in our tests those of compounds rich in N–H bonds lay 0.06 to 0.19 eV per atom below their measured enthalpies.", "The cohesive energy is relative to free atoms, and not to free molecules.", "An organic compound can lie far above the hull and still keep, since its bonds change only over high barriers.", "The groups are judged by their atoms' distances, and leave out bonds to metals.", "A label such as C1 counts that element's sites, in the structure's order.", "The formation energy is relative to graphite, H₂ molecules, O₂ molecules, N₂ molecules and Cl₂ molecules.", "Our list of phases has no other structure of this formula, so none was compared.", "In a crystal of molecules, the gap in r²SCAN+rVV10 was typically 35 to 45% narrower than by G₀W₀ in our tests."], "structure": {"cell": {"a": 4.767, "b": 21.491, "c": 9.138, "beta": 102.88}, "sites": [["C", "4a", 0, 0.0632, 0], ["C", "4a", 0.0443, 0.1087, 0.1125], ["C", "4a", 0.1152, 0.3414, 0.4755], ["C", "4a", 0.2043, 0.376, 0.9916], ["C", "4a", 0.2582, 0.4341, 0.3834], ["C", "4a", 0.351, 0.3436, 0.6012], ["C", "4a", 0.4475, 0.3573, 0.1205], ["H", "4a", 0.0891, 0.4158, 0.0237], ["H", "4a", 0.2298, 0.1058, 0.205], ["H", "4a", 0.2146, 0.4698, 0.2979], ["H", "4a", 0.2604, 0.205, 0.8627], ["H", "4a", 0.2989, 0.1066, 0.7494], ["H", "4a", 0.2935, 0.3899, 0.8964], ["H", "4a", 0.3791, 0.3064, 0.6834], ["H", "4a", 0.4353, 0.2386, 0.0339], ["O", "4a", 0.1155, 0.0953, 0.6637], ["O", "4a", 0.1628, 0.0232, 0.3977], ["O", "4a", 0.4265, 0.0153, 0.1023], ["O", "4a", 0.4799, 0.3052, 0.1763], ["N", "4a", 0.0712, 0.3876, 0.3711], ["N", "4a", 0.207, 0.0152, 0.0006], ["N", "4a", 0.4283, 0.2054, 0.9538], ["Cl", "4a", 0.4512, 0.185, 0.433]], "relaxed_in": "r²SCAN+rVV10", "before_relaxation": {"source": "a measured one from the Crystallography Open Database", "space_group": "Cc", "cell": {"a": 4.82, "b": 21.782, "c": 9.362, "beta": 104.26}, "sites": [["C", "4a", 0, 0.0636, 0], ["C", "4a", 0.0443, 0.1082, 0.1115], ["C", "4a", 0.1147, 0.3423, 0.4731], ["C", "4a", 0.2093, 0.3746, 0.9904], ["C", "4a", 0.2619, 0.4337, 0.3832], ["C", "4a", 0.3513, 0.3446, 0.5988], ["C", "4a", 0.4559, 0.3561, 0.118], ["H", "4a", 0.0962, 0.4131, 0.0246], ["H", "4a", 0.2267, 0.1055, 0.2056], ["H", "4a", 0.2269, 0.4694, 0.3001], ["H", "4a", 0.2719, 0.2059, 0.8565], ["H", "4a", 0.2756, 0.1076, 0.7567], ["H", "4a", 0.2948, 0.3902, 0.899], ["H", "4a", 0.3784, 0.3097, 0.6832], ["H", "4a", 0.4346, 0.2356, 0.0309], ["O", "4a", 0.1199, 0.0973, 0.6647], ["O", "4a", 0.1639, 0.022, 0.4022], ["O", "4a", 0.4263, 0.0161, 0.1049], ["O", "4a", 0.4903, 0.3039, 0.169], ["N", "4a", 0.0729, 0.3877, 0.3707], ["N", "4a", 0.2087, 0.0157, 0.0031], ["N", "4a", 0.427, 0.2037, 0.9514], ["Cl", "4a", 0.4614, 0.1858, 0.4275]]}}, "values": {"formation_energy_eV_per_atom": -0.329, "energy_above_hull_meV_per_atom": 340, "cohesive_energy_eV_per_atom": 4.67, "band_gap_eV": 2.35, "gap_is_direct": true, "least_direct_gap_eV": 2.35, "density_g_per_cm3": 1.7, "volume_Å3_per_atom": 9.92, "magnetic_order": "none", "covalent_groups_of_non_metals_per_formula_unit": {"C5H5N3O2": 1, "C2H3ClO2": 1}, "dimensions_of_bonding": 0, "is_polar": true, "nearest_neighbours_Å": {"H–N": 1.02, "H–O": 1.06, "C–H": 1.08, "C–O": 1.23, "O–N": 1.23, "C–N": 1.33, "C–C": 1.37, "C–Cl": 1.78}, "neighbours": {"C1": "2 C at 1.39 and 1.40 Å and 1 N at 1.43 Å", "C2 and C6": "1 H at 1.08 Å and 2 C at 1.37 to 1.42 Å (C–C–C 119°)", "C3": "2 N at 1.33 and 1.36 Å and 1 C at 1.42 Å", "C4": "2 H at 1.09 Å (108° apart), 1 C at 1.51 Å and 1 Cl at 1.78 Å (C–C–Cl 113°)", "C5": "1 H at 1.08 Å, 1 N at 1.33 Å and 1 C at 1.39 Å (N–C–C 122°)", "C7": "2 O at 1.23 and 1.30 Å (125° apart) and 1 C at 1.51 Å", "H1, H2, H3, H6 and H7": "1 C at 1.08 to 1.09 Å", "H4 and H8": "1 N at 1.02 Å, facing 1 O at 1.91 to 1.93 Å (N–H···O 171 to 174°)", "H5": "1 O at 1.06 Å, facing 1 N at 1.51 Å (O–H···N 171°)", "O1": "1 H at 1.06 Å and 1 C at 1.30 Å", "O2 and O3": "1 N at 1.23 Å", "O4": "1 C at 1.23 Å", "N1": "2 C at 1.33 and 1.36 Å (120° apart)", "N2": "2 O at 1.23 Å (123° apart) and 1 C at 1.43 Å", "N3": "2 H at 1.02 Å (119° apart) and 1 C at 1.33 Å", "Cl": "1 C at 1.78 Å"}, "lowest_mixture_of_other_formulas": [{"formula": "NH4Cl", "space_group": "P-43m", "share_of_atoms": 0.261, "formation_energy_eV_per_atom": -0.706, "structure_is_from": "the Materials Project"}, {"formula": "C3H3O3N3", "space_group": "C2/c", "share_of_atoms": 0.261, "formation_energy_eV_per_atom": -0.711, "structure_is_from": "the Materials Project"}, {"formula": "NH4HCO3", "space_group": "Pccn", "share_of_atoms": 0.217, "formation_energy_eV_per_atom": -0.965, "structure_is_from": "the Materials Project"}, {"formula": "C", "share_of_atoms": 0.196}, {"formula": "CO2", "space_group": "Pa-3", "share_of_atoms": 0.065, "formation_energy_eV_per_atom": -1.384, "structure_is_from": "the Materials Project"}], "energy_above_that_mixture_meV_per_atom": 340}, "measured": ["Measured at 100 K: a = 4.820 Å, b = 21.782 Å, c = 9.362 Å and β = 104.26° (Sarkar et al., Physical chemistry chemical physics : PCCP, 2015; COD 7218975). The relaxed volume is 4.2% smaller. In the measured cell, the relaxed fractional coordinates put every atom but H within 0.09 Å of its measured place, and every H within 0.17 Å. A measured place of H is often rough, above all where it was found with X-rays, which hardly see H and put it too near the atom that it is bonded to.", "Measured: volume 10.35 Å³/atom (100 K, diffraction)."], "notes_on_the_results": {"notes": ["DFT reaches this structure both by itself and after a learned potential has taken the relaxation's first steps. No distortion of lower symmetry was looked for, except any that an order of spins or orbitals brings, so the crystal may be unstable against one.", "The strongest bonds, judged by their lengths, form separate C₅H₅O₂N₃ and C₂H₃O₂Cl groups, and the shortest contact between those is H–N at 1.51 Å. Between atoms other than H it is O–N at 2.57 Å.", "No moments survive from a start with parallel spins.", "The band gap is direct, at the zone-boundary point k = (0.5, 0.5, 0). Here k is in the reciprocal axes of the conventional cell."]}, "run_times": {"relaxation_and_ground_state": ["The learned potential PET-MAD, first guess at the structure, which DFT may not use (46 atoms): 21 s on 4 vCPUs (Intel Xeon).", "r²SCAN+rVV10 single point, 2 runs (46 atoms, 24 k-points, spin-polarised): 14 to 23 s each on 16 vCPUs.", "r²SCAN+rVV10 relaxation, 5 runs (46 atoms): from 12 s (24 k-points, 2 steps) to 33 s (24 k-points, 13 steps) on 16 vCPUs (AMD EPYC), summing to 97 s.", "r²SCAN+rVV10 single point with band energies, 3 runs (46 atoms, 24 k-points): from 9 s (bands at 15 k-points) to 23 s (bands at 82 k-points) on 16 vCPUs (AMD EPYC), summing to 44 s.", "Together these used 49 vCPU-minutes."]}}